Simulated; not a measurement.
{"formula": "LiRu2Ga3", "space_group": "Cmmm", "property": "Mössbauer parameters", "of": {"nucleus": "99Ru"}, "method": {"name": "r²SCAN", "program": "dft", "known_error": "In our tests its isomer shifts missed 11 measured ones by 0.06 mm/s on average, of a range of 1.9."}, "notes": ["The parameters are for atoms at rest. Velocities are for the γ ray of 89.4 keV. The coupling is eQVzz, for the excited level's tabulated quadrupole moment Q of +231 mb (Stone, IAEA, INDC(NDS)-0833, 2021).", "The isomer shift is against Ru metal, from the density at the nucleus by a straight line that is fitted to the measured shifts of 11 sites. Four of those are complex ions, which we calculated in salts of our own choice. We haven't compared this nucleus's calculated couplings with measured ones."], "structure": {"cell": {"a": 4.208, "b": 12.951, "c": 3.009}, "sites": [["Li", "2a", 0, 0, 0], ["Ru", "4i", 0, 0.3442, 0], ["Ga", "2c", 0.5, 0, 0.5], ["Ga", "4j", 0, 0.177, 0.5]], "relaxed_in": "r²SCAN", "starting_structure": "a calculated one from the Alexandria database"}, "values": {"sites": {"Ru": {"isomer_shift_mm_per_s": -0.59, "quadrupole_coupling_mm_per_s": -0.13, "Vzz_1e21_V_per_m2": -1.71, "asymmetry": 0.09, "Vzz_axis": "along c"}}}, "ground_state": {"method": "r²SCAN", "program": "dft", "energy_above_hull_meV_per_atom": 11, "magnetic_order": "none"}, "notes_on_the_results": {"notes": ["By Löwdin's projections, Ru's d orbitals hold 7.61 electrons, and dxy + dx²−y² − (dxz + dyz)/2 − dz² is +0.15, with z along the axis of Vzz. These counts move charge from anions to cations, so they compare only between sites with like neighbours, and to about 0.03 electron. A positive imbalance makes Vzz more positive, but uneven p orbitals, which aren't counted, often outweigh it."]}, "run_times": {"this_property": ["r²SCAN single point with electric field gradients (6 atoms, 4,800 k-points): 8 s on 16 vCPUs (AMD EPYC).", "r²SCAN single point with electric field gradients (6 atoms, 2,304 k-points): 17 s on 4 vCPUs (AMD EPYC).", "r²SCAN single point (6 atoms, 1,080 k-points): 11 s on 4 vCPUs (AMD EPYC).", "Together these used 4.0 vCPU-minutes."]}}